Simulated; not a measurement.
{"formula": "Co2IrAl3", "space_group": "P4/mmm", "property": "magnetic moments under pressure", "method": {"name": "r²SCAN, from cells of slightly less and more volume with the shape and atoms relaxed, at 0 K", "program": "dft", "known_error": "In our tests of r²SCAN on three strongly magnetic metals, the net moment's fall with pressure was within 12% of the measured one in two of them, but three times too small in YFe₂, and in 29 crystals whose d ln m/d ln V was 1 or more, another meta-GGA found no magnetic order in half, and typically differed by a factor of two in the rest."}, "notes": ["The values leave out spin–orbit coupling.", "The remaining notes are on the crystal's structure and ground state.", "r²SCAN puts the magnetic metals Cr, Fe and Co too low in energy beside many of their compounds, so one that has been made can seem unstable, most of all where that element is among its competing phases.", "r²SCAN can give a metal moments that are too large, or that the real one lacks, and can choose the wrong order."], "values": {"log_moment_slope_with_log_volume": 2.91, "hydrostatic_bulk_modulus_GPa": 203}, "structure": {"cell": {"a": 2.91, "c": 8.58}, "sites": [["Co", "2g", 0, 0, 0.3395], ["Ir", "1a", 0, 0, 0], ["Al", "1d", 0.5, 0.5, 0.5], ["Al", "2h", 0.5, 0.5, 0.1802]], "relaxed_in": "r²SCAN", "starting_structure": "a calculated one from the Alexandria database"}, "ground_state": {"method": "r²SCAN", "program": "dft", "energy_above_hull_meV_per_atom": 17, "magnetic_order": "antiferromagnetic"}, "notes_on_the_results": {"notes": ["With 2% less and more volume (steps of 0.02 in ln V), and the shape and atoms relaxed, in the same magnetic order, the pressure changes by +4.26 and −3.87 GPa, which is a bulk modulus of 203 GPa. Each 1% of volume changes a by 0.35% and c by 0.31%.", "The integral of the spin density's size, which is 0.27 μB per atom, changes by −5.53% when squeezed and by +6.12% when stretched, so d ln m/d ln V is 2.91."]}, "run_times": {"this_property": ["r²SCAN relaxation in a fixed cell, 5 runs (6 atoms, 1,152 k-points, spin-polarised): from 10 s (1 step) to 15 s (3 steps) on 16 vCPUs (AMD EPYC), summing to 65 s."]}}